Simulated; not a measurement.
{"material": "YIn on SiGe(001)", "family": "metallic compounds on silicon and germanium", "design": {"semiconductor": "SiGe", "face": "(001)", "contact": "YIn"}, "name": "YIn on SiGe(001)", "semiconductor": "SiGe", "semiconductor_face": "(001)", "contact": "YIn", "contact_structure": "relaxed from COD 1539397", "contact_space_group": "Pm-3m", "spin": "none, so any magnetic order is left out", "terminating_element": null, "segregated_element": null, "method": "Periodic cells of alternating semiconductor and contact, each with two interfaces and its own orientation of the contact, which takes the strain. The learned potential PET-MAD chose each cell's endings and arrangement. Our DFT code then relaxed all but the semiconductor's middle in r²SCAN (PAW, 480 eV). A barrier joins r²SCAN's Fermi level to the bulk's HSE06 band edges through the electrostatic potential in that middle, with spin–orbit coupling in the valence edge. It and the interface energy are means of the cell's two interfaces. The interface energy is against the bulk semiconductor and the strained contact, whose strain energy is the learned potential's, at the chemical potentials given, which are in the middle of any range that is left free, and against the pure element for any added atoms. That with no reservoir has each cell at the potentials that favour it least, of those that the two crystals allow. A relaxation has settled once its forces are under 0.12 eV/Å and the next step promises under 0.03 eV, or once they are under 0.35 eV/Å and two steps have gained under 0.03 eV.", "check_against_measurements": {"summary": "This method failed its comparison with measurements on such contacts. Against published barriers of 12 compound contacts on Si and Ge, half of them sputtered nitrides and most with one reading, it was 0.30 eV off (root mean square). The difference between two contacts was 0.36 eV off, which is worse than the 0.26 eV of predicting none, and had the right sign in only 7 of 18 pairs that differ by 0.2 eV or more. Three of the nitrides, including the worst miss, had an amorphous layer at the interface, which the calculation lacks, but it fails without them too. SiGe and interface energies are unchecked. So these values are this method's, and aren't known to be a real contact's.", "properties": {}}, "notes": ["every interface is clean and at 0 K; the search lets the outer 3 to 4 Å of each crystal mix, which for a reactive metal can take up most or all of the contact, as that may be only 11 Å thick", "the search is short and can miss the lowest arrangement, and the barriers have no image lowering or band bending", "the k-mesh is shifted to leave out the zone's centre, so states at a band's very edge aren't sampled; a negative barrier means that the Fermi level lies in the band, and its size is rough", "VASP supplied the band edges' small steps from the k-mesh to the true extrema, and the spin–orbit shift", "SiGe is an ordered crystal, which stands for the alloy with equal parts"], "caution": "Some of these results are doubtful; see the notes after them.", "electron_barrier_eV": 0.19, "hole_barrier_eV": 0.84, "hse06_band_gap_eV": 1.03, "interface_energy_J_per_m2": -0.28, "interface_energy_with_no_reservoir_J_per_m2": 0.1, "values_are": "means over the cells", "cells_without_a_result": 0, "barrier_standard_error_eV": 0.08, "barrier_standard_error_is": "from the 0.14 eV by which such a contact's cells usually scatter", "chemical_potentials_against_the_elements_eV": {"Si": 0.01, "Ge": 0.01, "Y": -0.62, "In": -0.62}, "cells": [{"contact_face": "(110)", "contact_strains_percent": [4.4, -1.5], "area_angstrom2": 61.5, "formula": "Ge36In13Si32Y20", "electron_barrier_eV": 0.25, "hole_barrier_eV": 0.78, "interface_energy_J_per_m2": -0.4, "rough_electron_barriers_at_the_semiconductors_upper_and_lower_faces_from_the_field_in_its_middle_eV": [0.41, 0.09], "k_mesh": [6, 2, 1], "largest_force_eV_per_angstrom": 0.09, "relaxation_settled": true, "thickest_mixed_layer_angstrom": 2.5, "contact_atoms": 33, "contact_atoms_over_3.6_angstrom_from_the_semiconductors": 13, "structure_from_the_learned_potential": {"lattice_angstrom": [[3.921, 3.921, 0.0], [-7.841, 7.841, 0.0], [2.445, -1.628, 37.632]], "species": ["In", "In", "In", "Y", "Y", "Y", "Ge", "Ge", "Ge", "Ge", "Y", "Y", "Y", "Y", "Si", "Si", "Si", "Si", "Ge", "Ge", "Ge", "Ge", "Si", "Si", "Si", "Si", "Ge", "Ge", "Ge", "Ge", "Si", "Si", "Si", "Si", "Ge", "Ge", "Ge", "Ge", "Si", "Si", "Si", "Si", "Ge", "Ge", "Ge", "Ge", "Si", "Si", "Si", "Si", "Ge", "Ge", "Ge", "Ge", "Si", "Si", "Si", "Si", "Ge", "Ge", "Ge", "Ge", "Si", "Si", "Si", "Si", "Ge", "Ge", "Ge", "Ge", "Si", "Si", "Si", "Ge", "Y", "Y", "Si", "Y", "Y", "Ge", "Ge", "In", "Ge", "Y", "Y", "Y", "In", "In", "In", "In", "In", "In", "Y", "Y", "Y", "In", "In", "In", "Y", "Y", "Y"], "cartesian_positions_angstrom": [[-2.877, 8.808, -13.946], [2.64, 3.701, -13.77], [-0.141, 6.478, -13.756], [-3.496, 5.7, -13.744], [-5.983, 8.194, -13.726], [-0.736, 3.117, -13.297], [-5.681, 5.99, -11.664], [1.726, 2.182, -11.547], [-1.713, 5.603, -11.528], [1.822, 5.643, -11.273], [-3.755, 7.949, -10.724], [0.061, 7.784, -10.462], [-7.76, 7.869, -10.417], [0.008, 3.87, -9.808], [-5.731, 5.934, -9.219], [-5.656, 9.762, -9.145], [-2.068, 5.916, -9.135], [1.997, 5.859, -8.906], [-1.955, 7.906, -7.724], [-5.851, 7.82, -7.695], [2.015, 3.844, -7.575], [-2.019, 3.985, -7.567], [3.979, 3.912, -6.234], [-0.003, 3.914, -6.25], [-3.977, 3.931, -6.236], [-3.905, 7.848, -6.279], [0.0, 1.96, -4.852], [0.0, 5.881, -4.852], [-3.921, 5.881, -4.852], [-3.921, 9.802, -4.852], [-1.96, 9.802, -3.465], [1.96, 1.96, -3.465], [-1.96, 1.96, -3.465], [-1.96, 5.881, -3.465], [-5.881, 7.841, -2.079], [1.96, 3.921, -2.079], [-1.96, 3.921, -2.079], [-1.96, 7.841, -2.079], [-3.921, 3.921, -0.693], [-3.921, 7.841, -0.693], [3.921, 3.921, -0.693], [0.0, 3.921, -0.693], [-3.921, 5.881, 0.693], [-3.921, 9.802, 0.693], [0.0, 1.96, 0.693], [0.0, 5.881, 0.693], [-1.96, 1.96, 2.079], [-1.96, 5.881, 2.079], [-5.881, 5.881, 2.079], [1.96, 1.96, 2.079], [-1.96, 3.921, 3.465], [-1.96, 7.841, 3.465], [-5.881, 7.841, 3.465], [1.96, 3.921, 3.465], [3.921, 3.921, 4.852], [0.0, 3.921, 4.852], [0.0, 7.841, 4.852], [-3.921, 7.841, 4.852], [0.046, 1.96, 6.226], [0.025, 5.886, 6.268], [-3.963, 5.881, 6.219], [-3.951, 9.789, 6.268], [-2.011, 5.881, 7.588], [-1.987, 9.703, 7.641], [-1.866, 2.025, 7.626], [1.938, 1.933, 7.708], [-5.918, 7.69, 9.039], [2.047, 3.982, 9.019], [-1.969, 3.992, 9.035], [-1.94, 7.744, 9.085], [0.054, 4.779, 10.215], [-3.958, 7.292, 10.529], [0.101, 7.302, 10.546], [-3.994, 11.424, 10.705], [-6.012, 9.486, 11.344], [-1.986, 9.272, 11.73], [-0.516, 3.424, 12.012], [-2.272, 5.596, 12.44], [1.858, 5.169, 12.763], [-4.345, 7.678, 12.995], [-0.115, 7.421, 13.565], [-4.296, 10.386, 13.836], [0.634, 2.59, 13.863], [-1.741, 3.359, 15.583], [-4.399, 5.819, 15.467], [-6.914, 8.449, 15.797], [-1.222, 6.505, 15.88], [1.538, 4.14, 16.011], [-3.589, 9.006, 16.204], [-0.877, 1.49, 18.458], [-3.592, 4.067, 18.291], [-6.172, 6.679, 18.472], [-0.296, 4.717, 18.568], [-2.948, 7.27, 18.618], [-5.518, 9.991, 18.664], [0.785, 3.116, 21.365], [-1.883, 5.716, 21.192], [-4.504, 8.424, 21.391], [-2.521, 2.49, 21.073], [-5.112, 5.094, 21.094], [-7.718, 7.738, 21.317]]}, "structure_relaxed_in_r2scan": {"lattice_angstrom": [[3.921, 3.921, 0.0], [-7.841, 7.841, 0.0], [2.48, -1.581, 37.698]], "species": ["In", "In", "In", "Y", "Y", "Y", "Ge", "Ge", "Ge", "Ge", "Y", "Y", "Y", "Y", "Si", "Si", "Si", "Si", "Ge", "Ge", "Ge", "Ge", "Si", "Si", "Si", "Si", "Ge", "Ge", "Ge", "Ge", "Si", "Si", "Si", "Si", "Ge", "Ge", "Ge", "Ge", "Si", "Si", "Si", "Si", "Ge", "Ge", "Ge", "Ge", "Si", "Si", "Si", "Si", "Ge", "Ge", "Ge", "Ge", "Si", "Si", "Si", "Si", "Ge", "Ge", "Ge", "Ge", "Si", "Si", "Si", "Si", "Ge", "Ge", "Ge", "Ge", "Si", "Si", "Si", "Ge", "Y", "Y", "Si", "Y", "Y", "Ge", "Ge", "In", "Ge", "Y", "Y", "Y", "In", "In", "In", "In", "In", "In", "Y", "Y", "Y", "In", "In", "In", "Y", "Y", "Y"], "cartesian_positions_angstrom": [[-2.882, 8.766, -13.965], [2.629, 3.692, -13.775], [-0.141, 6.485, -13.79], [-3.488, 5.681, -13.734], [-5.994, 8.149, -13.722], [-0.772, 3.075, -13.279], [-5.715, 5.953, -11.649], [1.697, 2.154, -11.551], [-1.692, 5.639, -11.494], [1.847, 5.667, -11.191], [-3.783, 7.921, -10.75], [0.061, 7.795, -10.471], [-7.795, 7.854, -10.451], [0.0, 3.85, -9.824], [-5.757, 5.946, -9.216], [-5.648, 9.773, -9.135], [-2.077, 5.89, -9.102], [1.98, 5.867, -8.858], [-1.95, 7.9, -7.74], [-5.851, 7.83, -7.69], [2.008, 3.841, -7.568], [-2.008, 3.984, -7.544], [3.971, 3.915, -6.228], [0.001, 3.916, -6.222], [-3.973, 3.929, -6.23], [-3.898, 7.853, -6.273], [0.0, 1.96, -4.852], [0.0, 5.881, -4.852], [-3.921, 5.881, -4.852], [-3.921, 9.802, -4.852], [-1.96, 9.802, -3.465], [1.96, 1.96, -3.465], [-1.96, 1.96, -3.465], [-1.96, 5.881, -3.465], [-5.881, 7.841, -2.079], [1.96, 3.921, -2.079], [-1.96, 3.921, -2.079], [-1.96, 7.841, -2.079], [-3.921, 3.921, -0.693], [-3.921, 7.841, -0.693], [3.921, 3.921, -0.693], [0.0, 3.921, -0.693], [-3.921, 5.881, 0.693], [-3.921, 9.802, 0.693], [0.0, 1.96, 0.693], [0.0, 5.881, 0.693], [-1.96, 1.96, 2.079], [-1.96, 5.881, 2.079], [-5.881, 5.881, 2.079], [1.96, 1.96, 2.079], [-1.96, 3.921, 3.465], [-1.96, 7.841, 3.465], [-5.881, 7.841, 3.465], [1.96, 3.921, 3.465], [3.921, 3.921, 4.852], [0.0, 3.921, 4.852], [0.0, 7.841, 4.852], [-3.921, 7.841, 4.852], [0.049, 1.956, 6.197], [0.029, 5.887, 6.264], [-3.952, 5.88, 6.215], [-3.945, 9.794, 6.256], [-1.999, 5.885, 7.575], [-1.983, 9.726, 7.619], [-1.846, 2.014, 7.595], [1.936, 1.938, 7.671], [-5.891, 7.711, 9.029], [2.047, 3.981, 8.981], [-1.941, 3.978, 8.996], [-1.921, 7.757, 9.047], [0.083, 4.808, 10.176], [-3.914, 7.245, 10.49], [0.118, 7.301, 10.472], [-3.974, 11.41, 10.638], [-6.026, 9.474, 11.391], [-1.931, 9.244, 11.721], [-0.472, 3.407, 11.952], [-2.233, 5.557, 12.546], [1.885, 5.173, 12.805], [-4.278, 7.662, 12.902], [-0.146, 7.441, 13.621], [-4.309, 10.298, 13.878], [0.593, 2.633, 13.902], [-1.811, 3.375, 15.671], [-4.457, 5.832, 15.42], [-7.031, 8.462, 15.801], [-1.265, 6.517, 15.923], [1.436, 4.203, 16.035], [-3.682, 8.97, 16.274], [-0.926, 1.457, 18.479], [-3.677, 4.053, 18.299], [-6.211, 6.648, 18.466], [-0.348, 4.698, 18.635], [-2.981, 7.246, 18.681], [-5.582, 9.995, 18.719], [0.796, 3.153, 21.421], [-1.834, 5.768, 21.275], [-4.492, 8.44, 21.457], [-2.493, 2.538, 21.086], [-5.079, 5.121, 21.135], [-7.709, 7.754, 21.312]]}}, {"contact_face": "(100)", "contact_strains_percent": [4.4, 4.4], "area_angstrom2": 61.5, "formula": "Ge36In16Si32Y20", "electron_barrier_eV": 0.18, "hole_barrier_eV": 0.85, "interface_energy_J_per_m2": -0.24, "k_mesh": [4, 4, 1], "largest_force_eV_per_angstrom": 0.032, "relaxation_settled": true, "thickest_mixed_layer_angstrom": 0.0, "contact_atoms": 36, "contact_atoms_over_3.6_angstrom_from_the_semiconductors": 20, "structure_from_the_learned_potential": {"lattice_angstrom": [[7.841, 0.0, 0.0], [0.0, 7.841, 0.0], [-3.919, -0.013, 38.774]], "species": ["In", "In", "In", "In", "Y", "Y", "Y", "Y", "Ge", "Ge", "Ge", "Ge", "Si", "Si", "Si", "Si", "Ge", "Ge", "Ge", "Ge", "Si", "Si", "Si", "Si", "Ge", "Ge", "Ge", "Ge", "Si", "Si", "Si", "Si", "Ge", "Ge", "Ge", "Ge", "Si", "Si", "Si", "Si", "Ge", "Ge", "Ge", "Ge", "Si", "Si", "Si", "Si", "Ge", "Ge", "Ge", "Ge", "Si", "Si", "Si", "Si", "Ge", "Ge", "Ge", "Ge", "Si", "Si", "Si", "Si", "Ge", "Ge", "Ge", "Ge", "Si", "Si", "Si", "Si", "Ge", "Ge", "Ge", "Ge", "Y", "Y", "Y", "Y", "In", "In", "In", "In", "Y", "Y", "Y", "Y", "In", "In", "In", "In", "Y", "Y", "Y", "Y", "In", "In", "In", "In", "Y", "Y", "Y", "Y"], "cartesian_positions_angstrom": [[7.84, 5.891, -13.496], [3.919, 5.891, -13.496], [3.919, 1.97, -13.496], [7.84, 1.97, -13.496], [5.884, 7.851, -11.532], [1.963, 3.93, -11.532], [5.884, 3.93, -11.532], [1.964, 7.851, -11.531], [7.848, 5.891, -10.503], [7.848, 1.971, -10.503], [3.927, 1.971, -10.503], [3.927, 5.891, -10.503], [5.889, 1.964, -9.046], [1.969, 5.885, -9.047], [1.969, 1.965, -9.047], [5.889, 5.885, -9.047], [5.884, 7.844, -7.637], [1.964, 3.924, -7.637], [5.884, 3.924, -7.637], [1.964, 7.844, -7.637], [3.922, 3.922, -6.246], [3.922, 0.002, -6.247], [0.002, 3.922, -6.247], [0.002, 0.002, -6.247], [3.921, 5.881, -4.852], [3.921, 1.96, -4.852], [0.0, 5.881, -4.852], [0.0, 1.96, -4.852], [5.881, 1.96, -3.465], [5.881, 5.881, -3.465], [1.96, 1.96, -3.465], [1.96, 5.881, -3.465], [5.881, 3.921, -2.079], [5.881, 0.0, -2.079], [1.96, 3.921, -2.079], [1.96, 0.0, -2.079], [0.0, 0.0, -0.693], [0.0, 3.921, -0.693], [3.921, 0.0, -0.693], [3.921, 3.921, -0.693], [0.0, 1.96, 0.693], [0.0, 5.881, 0.693], [3.921, 1.96, 0.693], [3.921, 5.881, 0.693], [1.96, 5.881, 2.079], [1.96, 1.96, 2.079], [5.881, 5.881, 2.079], [5.881, 1.96, 2.079], [1.96, 0.0, 3.465], [1.96, 3.921, 3.465], [5.881, 0.0, 3.465], [5.881, 3.921, 3.465], [3.921, 3.921, 4.852], [3.921, 0.0, 4.852], [7.841, 3.921, 4.852], [7.841, 0.0, 4.852], [3.92, 5.88, 6.242], [3.92, 1.959, 6.242], [7.84, 5.88, 6.242], [7.841, 1.959, 6.242], [1.959, 5.876, 7.634], [5.88, 5.876, 7.635], [5.88, 1.955, 7.635], [1.959, 1.955, 7.635], [5.879, 3.915, 9.023], [1.958, 3.915, 9.022], [5.879, 7.835, 9.022], [1.958, 7.835, 9.022], [3.916, 3.915, 10.431], [7.838, 3.915, 10.431], [7.838, 7.836, 10.431], [3.916, 7.836, 10.431], [7.83, 1.953, 11.887], [3.909, 1.953, 11.887], [3.909, 5.874, 11.887], [7.83, 5.874, 11.887], [5.87, 7.834, 12.914], [1.949, 7.834, 12.916], [5.87, 3.913, 12.914], [1.949, 3.913, 12.917], [7.833, 5.873, 14.87], [3.913, 1.952, 14.87], [3.913, 5.873, 14.87], [7.833, 1.952, 14.87], [1.953, 7.835, 16.562], [1.953, 3.914, 16.563], [5.874, 7.835, 16.562], [5.874, 3.914, 16.562], [3.917, 1.955, 18.344], [3.917, 5.876, 18.344], [7.837, 1.955, 18.344], [7.837, 5.876, 18.344], [1.955, 7.838, 20.077], [1.955, 3.917, 20.078], [5.876, 7.838, 20.078], [5.876, 3.917, 20.077], [3.919, 1.958, 21.81], [3.919, 5.878, 21.81], [7.84, 1.958, 21.81], [7.84, 5.878, 21.81], [1.958, 7.84, 23.591], [1.958, 3.919, 23.592], [5.878, 7.84, 23.592], [5.878, 3.919, 23.592]]}, "structure_relaxed_in_r2scan": {"lattice_angstrom": [[7.841, 0.0, 0.0], [0.0, 7.841, 0.0], [-3.922, -0.009, 38.854]], "species": ["In", "In", "In", "In", "Y", "Y", "Y", "Y", "Ge", "Ge", "Ge", "Ge", "Si", "Si", "Si", "Si", "Ge", "Ge", "Ge", "Ge", "Si", "Si", "Si", "Si", "Ge", "Ge", "Ge", "Ge", "Si", "Si", "Si", "Si", "Ge", "Ge", "Ge", "Ge", "Si", "Si", "Si", "Si", "Ge", "Ge", "Ge", "Ge", "Si", "Si", "Si", "Si", "Ge", "Ge", "Ge", "Ge", "Si", "Si", "Si", "Si", "Ge", "Ge", "Ge", "Ge", "Si", "Si", "Si", "Si", "Ge", "Ge", "Ge", "Ge", "Si", "Si", "Si", "Si", "Ge", "Ge", "Ge", "Ge", "Y", "Y", "Y", "Y", "In", "In", "In", "In", "Y", "Y", "Y", "Y", "In", "In", "In", "In", "Y", "Y", "Y", "Y", "In", "In", "In", "In", "Y", "Y", "Y", "Y"], "cartesian_positions_angstrom": [[7.84, 5.886, -13.526], [3.92, 5.886, -13.526], [3.92, 1.966, -13.526], [7.84, 1.966, -13.526], [5.882, 7.846, -11.567], [1.962, 3.926, -11.567], [5.882, 3.926, -11.567], [1.962, 7.846, -11.568], [7.843, 5.885, -10.486], [7.843, 1.965, -10.486], [3.922, 1.965, -10.486], [3.922, 5.885, -10.486], [5.882, 1.963, -9.022], [1.962, 5.884, -9.022], [1.962, 1.963, -9.022], [5.882, 5.884, -9.022], [5.882, 7.843, -7.629], [1.962, 3.923, -7.629], [5.882, 3.923, -7.629], [1.962, 7.843, -7.629], [3.921, 3.921, -6.243], [3.922, 0.0, -6.243], [0.001, 3.921, -6.243], [0.001, 0.0, -6.243], [3.921, 5.881, -4.852], [3.921, 1.96, -4.852], [0.0, 5.881, -4.852], [0.0, 1.96, -4.852], [5.881, 1.96, -3.465], [5.881, 5.881, -3.465], [1.96, 1.96, -3.465], [1.96, 5.881, -3.465], [5.881, 3.921, -2.079], [5.881, 0.0, -2.079], [1.96, 3.921, -2.079], [1.96, 0.0, -2.079], [0.0, 0.0, -0.693], [0.0, 3.921, -0.693], [3.921, 0.0, -0.693], [3.921, 3.921, -0.693], [0.0, 1.96, 0.693], [0.0, 5.881, 0.693], [3.921, 1.96, 0.693], [3.921, 5.881, 0.693], [1.96, 5.881, 2.079], [1.96, 1.96, 2.079], [5.881, 5.881, 2.079], [5.881, 1.96, 2.079], [1.96, 0.0, 3.465], [1.96, 3.921, 3.465], [5.881, 0.0, 3.465], [5.881, 3.921, 3.465], [3.921, 3.921, 4.852], [3.921, 0.0, 4.852], [7.841, 3.921, 4.852], [7.841, 0.0, 4.852], [3.918, 5.881, 6.243], [3.918, 1.96, 6.243], [7.839, 5.881, 6.243], [7.839, 1.96, 6.243], [1.958, 5.879, 7.632], [5.878, 5.879, 7.631], [5.878, 1.958, 7.632], [1.958, 1.958, 7.632], [5.877, 3.918, 9.014], [1.956, 3.918, 9.014], [5.877, 7.839, 9.014], [1.956, 7.839, 9.014], [3.917, 3.917, 10.402], [7.837, 3.917, 10.402], [7.837, 7.838, 10.403], [3.917, 7.838, 10.402], [7.837, 1.957, 11.862], [3.917, 1.957, 11.862], [3.917, 5.877, 11.862], [7.837, 5.877, 11.862], [5.876, 7.837, 12.937], [1.955, 7.837, 12.936], [5.876, 3.916, 12.937], [1.955, 3.916, 12.936], [7.835, 5.876, 14.89], [3.914, 1.955, 14.89], [3.914, 5.876, 14.89], [7.835, 1.955, 14.89], [1.955, 7.836, 16.58], [1.955, 3.915, 16.58], [5.875, 7.836, 16.58], [5.875, 3.915, 16.58], [3.916, 1.956, 18.346], [3.916, 5.876, 18.346], [7.837, 1.956, 18.346], [7.837, 5.876, 18.346], [1.956, 7.837, 20.101], [1.956, 3.916, 20.101], [5.876, 7.837, 20.101], [5.877, 3.916, 20.101], [3.917, 1.956, 21.856], [3.917, 5.877, 21.856], [7.838, 1.956, 21.856], [7.838, 5.877, 21.856], [1.957, 7.837, 23.628], [1.957, 3.916, 23.628], [5.877, 7.837, 23.628], [5.878, 3.916, 23.628]]}}, {"contact_face": "(210)", "contact_strains_percent": [4.4, -6.6], "area_angstrom2": 61.5, "formula": "Ge38In13Si33Y16", "electron_barrier_eV": 0.15, "hole_barrier_eV": 0.88, "interface_energy_J_per_m2": -0.21, "k_mesh": [4, 4, 1], "largest_force_eV_per_angstrom": 0.105, "relaxation_settled": true, "thickest_mixed_layer_angstrom": 1.6, "contact_atoms": 29, "contact_atoms_over_3.6_angstrom_from_the_semiconductors": 9, "structure_from_the_learned_potential": {"lattice_angstrom": [[7.841, 0.0, 0.0], [0.0, 7.841, 0.0], [-3.904, 2.381, 36.494]], "species": ["In", "In", "In", "In", "Ge", "Ge", "Y", "Y", "Y", "Y", "Ge", "Ge", "Ge", "Si", "Si", "Si", "Si", "Si", "Ge", "Ge", "Ge", "Ge", "Si", "Si", "Si", "Si", "Ge", "Ge", "Ge", "Ge", "Si", "Si", "Si", "Si", "Ge", "Ge", "Ge", "Ge", "Si", "Si", "Si", "Si", "Ge", "Ge", "Ge", "Ge", "Si", "Si", "Si", "Si", "Ge", "Ge", "Ge", "Ge", "Si", "Si", "Si", "Si", "Ge", "Ge", "Ge", "Ge", "Si", "Si", "Si", "Si", "Ge", "Ge", "Ge", "Ge", "Si", "Si", "Si", "Si", "Ge", "Ge", "Ge", "Ge", "Y", "Y", "Y", "Y", "In", "Ge", "In", "In", "Y", "Y", "In", "In", "Y", "Y", "In", "In", "Y", "Y", "In", "In", "Y", "Y"], "cartesian_positions_angstrom": [[3.907, 3.677, -14.706], [7.846, 3.65, -14.696], [7.811, 6.374, -13.498], [3.934, 6.372, -13.483], [7.838, 1.612, -12.803], [3.915, 1.698, -12.755], [1.953, 3.962, -12.069], [5.884, 3.949, -12.07], [1.968, 0.047, -11.206], [5.872, 0.053, -11.2], [3.924, 5.745, -10.534], [7.843, 5.796, -10.529], [0.006, 2.285, -10.399], [3.923, 2.187, -10.398], [5.884, 5.794, -9.054], [2.002, 2.05, -9.042], [1.964, 5.795, -9.052], [5.847, 2.05, -9.041], [5.882, 7.828, -7.696], [1.969, 7.83, -7.696], [1.96, 3.932, -7.568], [5.876, 3.933, -7.568], [3.918, 3.924, -6.206], [3.923, 0.001, -6.281], [-0.002, 3.921, -6.209], [0.003, 0.003, -6.286], [3.921, 5.881, -4.852], [3.921, 1.96, -4.852], [0.0, 5.881, -4.852], [0.0, 1.96, -4.852], [5.881, 1.96, -3.465], [5.881, 5.881, -3.465], [1.96, 1.96, -3.465], [1.96, 5.881, -3.465], [5.881, 3.921, -2.079], [5.881, 0.0, -2.079], [1.96, 3.921, -2.079], [1.96, 0.0, -2.079], [0.0, 0.0, -0.693], [0.0, 3.921, -0.693], [3.921, 0.0, -0.693], [3.921, 3.921, -0.693], [0.0, 1.96, 0.693], [0.0, 5.881, 0.693], [3.921, 1.96, 0.693], [3.921, 5.881, 0.693], [1.96, 5.881, 2.079], [1.96, 1.96, 2.079], [5.881, 5.881, 2.079], [5.881, 1.96, 2.079], [1.96, 0.0, 3.465], [1.96, 3.921, 3.465], [5.881, 0.0, 3.465], [5.881, 3.921, 3.465], [3.921, 3.921, 4.852], [3.921, 0.0, 4.852], [7.841, 3.921, 4.852], [7.841, 0.0, 4.852], [3.92, 5.875, 6.256], [3.921, 1.965, 6.231], [7.84, 5.875, 6.252], [7.84, 1.964, 6.23], [1.958, 1.95, 7.61], [5.881, 1.95, 7.612], [1.955, 5.876, 7.656], [5.882, 5.875, 7.658], [1.948, 3.886, 9.039], [1.95, 0.017, 9.006], [5.888, 0.017, 9.006], [5.891, 3.886, 9.043], [3.916, 3.826, 10.435], [3.917, 0.08, 10.392], [-0.003, 0.114, 10.42], [0.0, 3.851, 10.484], [-0.003, 5.973, 11.73], [3.907, 5.955, 11.732], [3.912, 1.858, 11.994], [7.837, 1.89, 12.05], [5.815, 3.911, 12.778], [2.018, 3.907, 12.792], [5.844, 7.883, 13.368], [1.987, 0.047, 13.392], [7.835, 5.656, 14.32], [3.92, 5.808, 14.248], [-0.002, 2.518, 15.14], [3.93, 2.334, 15.147], [5.762, 4.846, 16.31], [2.08, 4.854, 16.313], [0.001, 7.361, 16.581], [3.93, 7.426, 16.56], [5.915, 1.761, 17.618], [1.941, 1.759, 17.602], [0.009, 4.063, 18.84], [3.932, 4.032, 18.937], [5.893, 6.583, 19.348], [1.974, 6.577, 19.356], [0.018, 1.195, 20.073], [3.921, 1.193, 20.053], [5.911, 3.279, 21.619], [1.954, 3.303, 21.615]]}, "structure_relaxed_in_r2scan": {"lattice_angstrom": [[7.841, 0.0, 0.0], [0.0, 7.841, 0.0], [-3.911, 2.243, 36.543]], "species": ["In", "In", "In", "In", "Ge", "Ge", "Y", "Y", "Y", "Y", "Ge", "Ge", "Ge", "Si", "Si", "Si", "Si", "Si", "Ge", "Ge", "Ge", "Ge", "Si", "Si", "Si", "Si", "Ge", "Ge", "Ge", "Ge", "Si", "Si", "Si", "Si", "Ge", "Ge", "Ge", "Ge", "Si", "Si", "Si", "Si", "Ge", "Ge", "Ge", "Ge", "Si", "Si", "Si", "Si", "Ge", "Ge", "Ge", "Ge", "Si", "Si", "Si", "Si", "Ge", "Ge", "Ge", "Ge", "Si", "Si", "Si", "Si", "Ge", "Ge", "Ge", "Ge", "Si", "Si", "Si", "Si", "Ge", "Ge", "Ge", "Ge", "Y", "Y", "Y", "Y", "In", "Ge", "In", "In", "Y", "Y", "In", "In", "Y", "Y", "In", "In", "Y", "Y", "In", "In", "Y", "Y"], "cartesian_positions_angstrom": [[3.921, 3.679, -14.747], [7.833, 3.639, -14.745], [7.847, 6.37, -13.576], [3.904, 6.372, -13.578], [7.837, 1.551, -12.826], [3.919, 1.686, -12.763], [1.944, 3.995, -12.12], [5.891, 4.004, -12.12], [1.979, 0.031, -11.245], [5.861, 0.029, -11.247], [3.92, 5.731, -10.49], [7.842, 5.804, -10.473], [-0.001, 2.3, -10.449], [3.922, 2.207, -10.435], [5.878, 5.798, -9.012], [1.994, 2.033, -9.057], [1.963, 5.8, -9.013], [5.85, 2.033, -9.056], [5.876, 7.836, -7.685], [1.967, 7.836, -7.685], [1.961, 3.911, -7.577], [5.881, 3.91, -7.576], [3.921, 3.915, -6.211], [3.921, 0.005, -6.275], [0.001, 3.914, -6.213], [0.001, 0.006, -6.283], [3.921, 5.881, -4.852], [3.921, 1.96, -4.852], [0.0, 5.881, -4.852], [0.0, 1.96, -4.852], [5.881, 1.96, -3.465], [5.881, 5.881, -3.465], [1.96, 1.96, -3.465], [1.96, 5.881, -3.465], [5.881, 3.921, -2.079], [5.881, 0.0, -2.079], [1.96, 3.921, -2.079], [1.96, 0.0, -2.079], [0.0, 0.0, -0.693], [0.0, 3.921, -0.693], [3.921, 0.0, -0.693], [3.921, 3.921, -0.693], [0.0, 1.96, 0.693], [0.0, 5.881, 0.693], [3.921, 1.96, 0.693], [3.921, 5.881, 0.693], [1.96, 5.881, 2.079], [1.96, 1.96, 2.079], [5.881, 5.881, 2.079], [5.881, 1.96, 2.079], [1.96, 0.0, 3.465], [1.96, 3.921, 3.465], [5.881, 0.0, 3.465], [5.881, 3.921, 3.465], [3.921, 3.921, 4.852], [3.921, 0.0, 4.852], [7.841, 3.921, 4.852], [7.841, 0.0, 4.852], [3.919, 5.875, 6.258], [3.92, 1.968, 6.235], [7.84, 5.874, 6.248], [7.841, 1.963, 6.22], [1.95, 1.951, 7.605], [5.89, 1.95, 7.605], [1.95, 5.888, 7.653], [5.888, 5.888, 7.653], [1.935, 3.893, 9.018], [1.944, 0.026, 9.012], [5.895, 0.026, 9.013], [5.905, 3.894, 9.018], [3.92, 3.833, 10.362], [3.919, 0.058, 10.371], [0.0, 0.108, 10.432], [-0.001, 3.875, 10.475], [-0.007, 5.987, 11.776], [3.915, 5.949, 11.719], [3.918, 1.877, 11.943], [7.838, 1.905, 12.069], [5.794, 3.978, 12.743], [2.041, 3.977, 12.739], [5.829, 7.929, 13.392], [2.005, 0.095, 13.401], [7.841, 5.651, 14.376], [3.919, 5.908, 14.275], [-0.004, 2.543, 15.159], [3.922, 2.305, 15.177], [5.706, 4.853, 16.347], [2.137, 4.849, 16.345], [0.003, 7.284, 16.75], [3.922, 7.409, 16.692], [5.924, 1.776, 17.618], [1.923, 1.779, 17.615], [0.006, 4.087, 18.874], [3.926, 4.042, 19.031], [5.881, 6.598, 19.436], [1.973, 6.598, 19.431], [0.004, 1.2, 20.052], [3.926, 1.195, 20.054], [5.913, 3.189, 21.645], [1.939, 3.181, 21.648]]}}], "notes_on_the_results": {"notes": ["at electron barriers under 0.13 eV the Fermi level is inside r²SCAN's own conduction band, whose electrons may hold the barrier up", "in 2 of its 3 cells the two crystals have mixed, so the interface isn't abrupt: the barrier there is that of the mixed layer found, and not of the contact's own crystal and face, and the interface energy includes the heat of that reaction, as far as this thin cell and short search let it go", "the search could add or remove atoms at the chemical potentials given, as if from a reservoir, and the interface energy includes what that gained; had the two crystals been their only source, with pure elements left over, the same cells would give 0.10 J/m², or less if those elements reacted in turn"]}, "run_times": ["structure search with the learned potential PET-MAD, 7 runs (95 to 148 atoms): 386 to 719 s each on 16 vCPUs (AMD EPYC, Intel Xeon).", "r²SCAN relaxation in our DFT code, 3 runs (100 to 104 atoms): 48 to 56 s each on 16 vCPUs (AMD EPYC).", "r²SCAN single point in our DFT code (101 atoms): 161 s on 16 vCPUs (AMD EPYC).", "r²SCAN single point in our DFT code, 2 runs (100 to 104 atoms): 73 to 81 s each on 16 vCPUs (AMD EPYC)."]}